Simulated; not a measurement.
{"formula": "LaFeSi2", "space_group": "Cmcm", "property": "plasma frequency and Fermi velocity", "method": {"name": "r²SCAN", "program": "The DFT code and BoltzTraP2 26.3.1", "known_error": "In our tests on 28 metals, its plasma frequencies missed the measured ones by 13% in the median and were mostly too high, most of all in the magnets Fe and FeSn, at 1.7 and 2.6 times the measured."}, "notes": ["BoltzTraP2 interpolated the bands from 2908 irreducible k-points. The sums over the Fermi surface are at 300 K, without spin–orbit coupling, averaged over magnetic domains. The plasma frequency is Drude's, unscreened. All electrons are taken to have one mean free path λ, which isn't calculated. Correlations that make electrons heavier are left out.", "These are the figures of the magnetic order that is given, and can change much with that order.", "The remaining notes are on the crystal's structure and ground state.", "r²SCAN puts the magnetic metals Cr, Fe and Co too low in energy beside many of their compounds, so one that has been made can seem unstable, most of all where that element is among its competing phases.", "r²SCAN can give a metal moments that are too large, or that the real one lacks, and can choose the wrong order."], "caution": "Some of these results are doubtful; see the notes after them.", "structure": {"cell": {"a": 4.224, "b": 17.221, "c": 4.092}, "sites": [["La", "4c", 0, 0.1051, 0.25], ["Fe", "4c", 0, 0.7498, 0.25], ["Si", "4c", 0, 0.3158, 0.25], ["Si", "4c", 0, 0.4632, 0.25]], "relaxed_in": "r²SCAN", "starting_structure": "a calculated one from the Materials Project"}, "values": {"plasma_frequency_eV": 1.67, "rms_fermi_velocity_1e5_m_per_s": 2.32, "resistivity_times_mean_free_path_1e-16_ohm_m2": 44.9, "lowest_plasma_frequency_eV": 1.57, "highest_plasma_frequency_eV": 1.83, "resistivity_times_mean_free_path_along_best_axis_1e-16_ohm_m2": 38.7, "resistivity_times_mean_free_path_along_worst_axis_1e-16_ohm_m2": 49.5}, "ground_state": {"method": "r²SCAN", "program": "dft", "energy_above_hull_meV_per_atom": 3, "magnetic_order": "antiferromagnetic"}, "notes_on_the_results": {"notes": ["The plasma frequency is 1.83 eV along c, 1.59 along a and 1.57 along b, with a root mean square of 1.67.", "The resistivity times λ is 38.7 × 10⁻¹⁶ Ω m² along c, 48.1 along a and 49.5 along b, with a harmonic mean of 44.9.", "These figures aren't quite converged: between the two densest k-meshes that were used, the lowest, the middle and the highest plasma frequency differ by 0.06, 0.06 and 0.10 eV, and their root mean square by 5%.", "The remaining notes are on the crystal's structure and ground state.", "An estimate puts this formula's other structure higher. It rests on a stored DFT result in the DFT code's r²SCAN.", "In its magnetic order, a distortion strains the crystal by up to 0.8%, which is averaged out in the structure that is given."]}, "run_times": {"this_property": ["r²SCAN single point with band energies, 12 runs (16 atoms, 350 k-points, spin-polarised): from 89 s (bands at 122 k-points) to 4.9 min (bands at 581 k-points) on 16 vCPUs, summing to 42 min.", "BoltzTraP2, band interpolation and Boltzmann transport, 4 runs (16 atoms, 14 bands): from 3 s (122 irreducible k-points) to 60 s (2,908 irreducible k-points) on 4 vCPUs (AMD EPYC), summing to 74 s.", "Together these used 11 vCPU-hours."]}}